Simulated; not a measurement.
{"formula": "Sc3AsTe2", "space_group": "C2/c", "property": "electric field gradients and quadrupole couplings", "method": {"name": "r²SCAN", "program": "dft", "known_error": "In our tests on 74 crystals, 83 quadrupole couplings of various elements lay typically 10% from the measured ones, and within 25% four times in five, though small ones can be far off."}, "notes": ["The gradients are for atoms at rest. Vzz is the tensor's principal value of largest size. A coupling is the size of eQVzz/h, for the isotope's tabulated quadrupole moment Q (Stone, IAEA, INDC(NDS)-0833, 2021). A site's number counts its element's sites in the structure's order.", "Spin–orbit coupling is left out, which can move the gradients at and beside Te. In our tests it moved some heavy elements' by next to nothing, and Bi's in Bi₂Se₃ by over half."], "structure": {"cell": {"a": 7.12, "b": 12.177, "c": 7.008, "beta": 109.81}, "sites": [["Sc", "4c", 0.25, 0.25, 0], ["Sc", "8f", 0.2081, 0.071, 0.4939], ["As", "4e", 0, 0.9091, 0.25], ["Te", "4e", 0, 0.259, 0.25], ["Te", "4e", 0, 0.5802, 0.25]], "relaxed_in": "r²SCAN", "starting_structure": "a calculated one from the Alexandria database"}, "values": {"sites": {"Sc1": {"Vzz_1e21_V_per_m2": -1.75, "asymmetry": 0.11, "isotope": "45Sc", "quadrupole_coupling_size_MHz": 9.33, "highest_NQR_line_MHz": 2.0}, "Sc2": {"Vzz_1e21_V_per_m2": 0.9, "asymmetry": 0.47, "isotope": "45Sc", "quadrupole_coupling_size_MHz": 4.79, "highest_NQR_line_MHz": 1.0}, "As": {"Vzz_1e21_V_per_m2": -2.06, "asymmetry": 0.34, "Vzz_axis": "towards a neighbouring Sc", "isotope": "75As", "quadrupole_coupling_size_MHz": 15.5, "highest_NQR_line_MHz": 7.88}, "Te1": {"Vzz_1e21_V_per_m2": -2.65, "asymmetry": 0.61}, "Te2": {"Vzz_1e21_V_per_m2": 5.79, "asymmetry": 0.23}}}, "ground_state": {"method": "r²SCAN", "program": "dft", "energy_above_hull_meV_per_atom": 60, "magnetic_order": "none"}, "notes_on_the_results": {"notes": ["By Löwdin's projections, As's p orbital along the axis of Vzz holds 1.40 electrons, and the two across it 1.40 each on average. These counts move charge from anions to cations, so they compare only between sites with like neighbours, and to about 0.03 electron. In our tests an imbalance of under 0.2 electron followed the gradient poorly.", "At Sc1, Sc2, Te1 and Te2, a coarser mesh of k-points may change the gradient by up to a quarter, or by 0.04 × 10²¹ V/m² where it is small.", "The remaining notes are on the crystal's structure and ground state.", "Another structure of this formula, one from Alexandria in space group C2/m, lies 19 meV per atom below the crystal."]}, "run_times": {"this_property": ["r²SCAN single point with electric field gradients, 2 runs (12 atoms): 16 s (288 k-points) and 33 s (9×9×9 k-mesh) on 16 vCPUs (AMD EPYC).", "r²SCAN single point (12 atoms, 288 k-points): 23 s on 16 vCPUs (AMD EPYC).", "Together these used 19 vCPU-minutes."]}}